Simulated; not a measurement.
{"material": "Ta(110) on CoSi(001) (FeSi structure)", "family": "metal films on ceramics with which they would react", "design": {"metal": "Ta(110)", "substrate": "CoSi(001)"}, "interface": "Ta(110) on CoSi(001) (FeSi structure)", "metal_structure": "bcc", "model": "A clean film on a clean face, at 0 K. It is strained to a common cell with at least six of its atoms to a layer, and never to a smaller one or a multiple of that, even where the two lattices match, so it usually meets the face at many different sites. The work of adhesion is the work to part them, or twice the metal's surface energy if that is less. The contact angle follows from it by the Young–Dupré equation.", "method": "r²SCAN+rVV10 with PAW at 450 eV, in the DFT code. The learned potential PET-MAD searched for the face's reconstruction and the film's placing, and DFT relaxed the lowest that it found, with the ceramic's lower half held and the film's outer layers rigid. There is no dipole correction. Each material's crystal and surface energy, and an insulator's band edges, were calculated once beforehand, and aren't among this design's timed runs.", "check_against_measurements": {"summary": "This method failed its check. On 45 pairs that would react, changes in the work of adhesion were 1.3 J/m² from those of liquid drops, mostly read at second hand, where 0.45 was allowed and predicting none gives 0.94. Under half of the large changes had the right sign. The drops' works were divided by 0.78, for temperature. A real drop lies on the products of its reaction, while this film lies on the unreacted crystal. The angle was not scored, and the height and any barrier are unchecked.", "properties": {}}, "work_of_adhesion_J_per_m2": 4.6, "work_to_part_J_per_m2": 4.6, "work_to_part_before_sides_relax_J_per_m2": 5.04, "work_to_part_by_PET_MAD_J_per_m2": 4.08, "given_back_as_sides_relax_J_per_m2": {"film": 0.18, "ceramic": 0.27}, "contact_angle_degrees": 53, "metal_surface_energy_J_per_m2": 2.86, "ceramic_surface_energy_mean_of_both_faces_J_per_m2": 2.4, "first_layer_above_highest_ceramic_atom_angstrom": 1.94, "first_layer_to_nearest_ceramic_atom": {"Ta–Co": {"least_angstrom": 2.35, "mean_angstrom": 2.68, "film_atoms": 12, "film_atoms_near_the_least": 7, "near_means_within_angstrom": 0.35}, "Ta–Si": {"least_angstrom": 2.44, "mean_angstrom": 2.67, "film_atoms": 12, "film_atoms_near_the_least": 9, "near_means_within_angstrom": 0.35}}, "in_the_top_angstrom_of_a_cell_of_the_bare_face": "2 Si and 2 Co", "area_angstrom2": 95.7, "film_principal_strains": [0.0497, -0.0103], "angle_as_laid_between_film_shortest_in_plane_bond_and_face_shortest_repeat_degrees": 7.1, "k_mesh": [3, 3, 1], "crystals": ["CoSi is indexed in P213, with a = 4.376 Å, as DFT relaxed it. It started from the Crystallography Open Database's entry 1010036, which PET-MAD relaxed first."], "structure_relaxed_by_PET_MAD": {"cell_angstrom": [[4.376, 8.751, 0.0], [-8.751, 4.376, 0.0], [0.0, 0.0, 27.363]], "elements": ["Co", "Co", "Co", "Co", "Co", "Si", "Si", "Si", "Si", "Si", "Si", "Si", "Si", "Si", "Si", "Co", "Co", "Co", "Co", "Co", "Co", "Co", "Co", "Co", "Co", "Si", "Si", "Si", "Si", "Si", "Si", "Si", "Si", "Si", "Si", "Co", "Co", "Co", "Co", "Co", "Co", "Co", "Co", "Co", "Co", "Si", "Si", "Si", "Si", "Si", "Si", "Si", "Si", "Si", "Si", "Co", "Co", "Co", "Co", "Co", "Co", "Co", "Co", "Co", "Co", "Si", "Si", "Si", "Si", "Si", "Si", "Si", "Si", "Si", "Si", "Co", "Co", "Co", "Co", "Co", "Ta", "Ta", "Ta", "Ta", "Ta", "Ta", "Ta", "Ta", "Ta", "Ta", "Ta", "Ta", "Ta", "Ta", "Ta", "Ta", "Ta", "Ta", "Ta", "Ta", "Ta", "Ta", "Ta", "Ta", "Ta", "Ta", "Ta", "Ta", "Ta", "Ta", "Ta", "Ta", "Ta", "Ta", "Ta", "Ta", "Ta", "Ta", "Ta", "Ta", "Ta", "Ta", "Ta", "Ta", "Ta", "Ta", "Ta", "Ta"], "positions_angstrom": [[-0.494, 6.984, 5.547], [-4.87, 2.608, 5.547], [-4.87, 6.984, 5.547], [-4.87, 11.359, 5.547], [-0.494, 2.608, 5.547], [-2.69, 6.176, 5.5], [-2.69, 10.552, 5.5], [-7.066, 6.176, 5.5], [1.685, 6.176, 5.5], [-2.69, 1.8, 5.5], [-0.43, 4.792, 6.126], [-0.43, 9.167, 6.126], [-4.805, 4.792, 6.126], [-4.805, 9.167, 6.126], [-0.43, 0.416, 6.126], [-2.654, 8.328, 6.346], [-7.03, 3.952, 6.346], [1.721, 3.952, 6.346], [1.721, 8.328, 6.346], [-2.654, 3.952, 6.346], [-1.749, 6.091, 7.622], [-1.749, 10.467, 7.622], [-6.125, 6.091, 7.622], [2.627, 6.091, 7.622], [-1.749, 1.715, 7.622], [-3.975, 6.967, 7.635], [-3.975, 11.342, 7.635], [0.401, 2.591, 7.635], [0.401, 6.967, 7.635], [-3.975, 2.591, 7.635], [-1.778, 8.342, 8.458], [-6.154, 3.966, 8.458], [-6.154, 8.342, 8.458], [2.598, 8.342, 8.458], [-1.778, 3.966, 8.458], [-3.92, 4.831, 8.503], [-3.92, 9.207, 8.503], [-8.296, 4.831, 8.503], [0.456, 4.831, 8.503], [0.456, 9.207, 8.503], [-0.475, 7.032, 9.785], [-4.845, 2.629, 9.768], [-4.82, 7.018, 9.746], [-4.855, 11.408, 9.759], [-0.48, 2.667, 9.764], [-2.586, 6.126, 9.883], [-2.607, 10.507, 9.866], [-6.977, 6.128, 9.779], [1.758, 6.168, 9.866], [-2.624, 1.778, 9.862], [-0.392, 4.822, 10.669], [-0.411, 9.16, 10.682], [-4.758, 4.716, 10.637], [-4.807, 9.187, 10.606], [-0.424, 0.407, 10.605], [-2.649, 8.274, 10.703], [-7.059, 3.853, 10.69], [1.74, 3.91, 10.602], [1.708, 8.278, 10.721], [-2.642, 3.893, 10.766], [-1.665, 6.097, 12.101], [-1.705, 10.48, 12.036], [-6.077, 6.015, 11.809], [2.697, 6.159, 12.01], [-1.676, 1.774, 11.968], [-3.935, 6.897, 12.089], [-3.932, 11.35, 12.382], [0.444, 2.669, 11.966], [0.483, 7.004, 12.405], [-3.868, 2.637, 12.37], [-1.814, 8.359, 12.849], [-6.188, 3.952, 12.806], [-6.08, 8.078, 12.633], [2.778, 8.418, 12.774], [-1.586, 3.922, 12.895], [-3.963, 4.839, 12.918], [-4.052, 9.052, 12.764], [-8.212, 4.993, 12.708], [0.664, 4.781, 12.831], [0.487, 9.21, 12.909], [-2.361, 1.32, 14.808], [-0.377, 5.605, 14.886], [-2.866, 4.216, 15.068], [-5.207, 2.676, 14.798], [-0.567, 8.525, 15.08], [-3.158, 7.117, 14.781], [-5.735, 5.718, 14.728], [-8.285, 4.101, 14.898], [-3.349, 10.02, 14.852], [-6.062, 8.698, 15.004], [0.117, 2.721, 14.707], [2.106, 7.074, 14.834], [-0.984, 0.539, 17.186], [1.181, 4.914, 17.214], [-1.3, 3.424, 17.181], [-3.881, 1.982, 17.186], [0.884, 7.806, 17.248], [-1.738, 6.368, 17.192], [-4.332, 4.944, 17.211], [-6.785, 3.438, 17.171], [-2.086, 9.294, 17.252], [-4.607, 7.833, 17.177], [-7.181, 6.363, 17.117], [-4.988, 10.753, 17.142], [-2.441, 1.261, 19.533], [-0.253, 5.637, 19.533], [-2.806, 4.178, 19.533], [-5.358, 2.72, 19.533], [-0.618, 8.554, 19.533], [-3.17, 7.096, 19.533], [-5.723, 5.637, 19.533], [-8.275, 4.178, 19.533], [-3.535, 10.013, 19.533], [-6.087, 8.554, 19.533], [0.112, 2.72, 19.533], [2.299, 7.096, 19.533], [-0.982, 0.532, 21.863], [1.205, 4.908, 21.863], [-1.347, 3.449, 21.863], [-3.9, 1.991, 21.863], [0.841, 7.825, 21.863], [-1.712, 6.366, 21.863], [-4.264, 4.908, 21.863], [-6.817, 3.449, 21.863], [-2.076, 9.284, 21.863], [-4.629, 7.825, 21.863], [-7.181, 6.366, 21.863], [-4.994, 10.742, 21.863]]}, "structure_relaxed_by_DFT": {"cell_angstrom": [[4.376, 8.751, 0.0], [-8.751, 4.376, 0.0], [0.0, 0.0, 27.363]], "elements": ["Co", "Co", "Co", "Co", "Co", "Si", "Si", "Si", "Si", "Si", "Si", "Si", "Si", "Si", "Si", "Co", "Co", "Co", "Co", "Co", "Co", "Co", "Co", "Co", "Co", "Si", "Si", "Si", "Si", "Si", "Si", "Si", "Si", "Si", "Si", "Co", "Co", "Co", "Co", "Co", "Co", "Co", "Co", "Co", "Co", "Si", "Si", "Si", "Si", "Si", "Si", "Si", "Si", "Si", "Si", "Co", "Co", "Co", "Co", "Co", "Co", "Co", "Co", "Co", "Co", "Si", "Si", "Si", "Si", "Si", "Si", "Si", "Si", "Si", "Si", "Co", "Co", "Co", "Co", "Co", "Ta", "Ta", "Ta", "Ta", "Ta", "Ta", "Ta", "Ta", "Ta", "Ta", "Ta", "Ta", "Ta", "Ta", "Ta", "Ta", "Ta", "Ta", "Ta", "Ta", "Ta", "Ta", "Ta", "Ta", "Ta", "Ta", "Ta", "Ta", "Ta", "Ta", "Ta", "Ta", "Ta", "Ta", "Ta", "Ta", "Ta", "Ta", "Ta", "Ta", "Ta", "Ta", "Ta", "Ta", "Ta", "Ta", "Ta", "Ta"], "positions_angstrom": [[-0.494, 6.984, 5.547], [-4.87, 2.608, 5.547], [-4.87, 6.984, 5.547], [-4.87, 11.359, 5.547], [-0.494, 2.608, 5.547], [-2.69, 6.176, 5.5], [-2.69, 10.552, 5.5], [-7.066, 6.176, 5.5], [1.685, 6.176, 5.5], [-2.69, 1.8, 5.5], [-0.43, 4.792, 6.126], [-0.43, 9.167, 6.126], [-4.805, 4.792, 6.126], [-4.805, 9.167, 6.126], [-0.43, 0.416, 6.126], [-2.654, 8.328, 6.346], [-7.03, 3.952, 6.346], [1.721, 3.952, 6.346], [1.721, 8.328, 6.346], [-2.654, 3.952, 6.346], [-1.749, 6.091, 7.622], [-1.749, 10.467, 7.622], [-6.125, 6.091, 7.622], [2.627, 6.091, 7.622], [-1.749, 1.715, 7.622], [-3.975, 6.967, 7.635], [-3.975, 11.342, 7.635], [0.401, 2.591, 7.635], [0.401, 6.967, 7.635], [-3.975, 2.591, 7.635], [-1.778, 8.342, 8.458], [-6.154, 3.966, 8.458], [-6.154, 8.342, 8.458], [2.598, 8.342, 8.458], [-1.778, 3.966, 8.458], [-3.92, 4.831, 8.503], [-3.92, 9.207, 8.503], [-8.296, 4.831, 8.503], [0.456, 4.831, 8.503], [0.456, 9.207, 8.503], [-0.469, 7.028, 9.806], [-4.839, 2.62, 9.794], [-4.814, 7.012, 9.768], [-4.844, 11.401, 9.787], [-0.482, 2.664, 9.774], [-2.586, 6.129, 9.886], [-2.608, 10.513, 9.874], [-6.983, 6.135, 9.79], [1.756, 6.176, 9.876], [-2.628, 1.779, 9.872], [-0.397, 4.822, 10.667], [-0.416, 9.169, 10.68], [-4.764, 4.718, 10.635], [-4.812, 9.187, 10.596], [-0.422, 0.41, 10.607], [-2.649, 8.292, 10.695], [-7.059, 3.869, 10.685], [1.736, 3.927, 10.592], [1.71, 8.289, 10.732], [-2.641, 3.902, 10.761], [-1.673, 6.075, 12.107], [-1.735, 10.455, 12.072], [-6.08, 6.01, 11.828], [2.692, 6.15, 12.03], [-1.68, 1.758, 11.985], [-3.943, 6.896, 12.079], [-3.937, 11.356, 12.334], [0.438, 2.673, 11.956], [0.459, 7.0, 12.372], [-3.876, 2.634, 12.346], [-1.827, 8.31, 12.83], [-6.192, 3.943, 12.798], [-6.075, 8.075, 12.614], [2.78, 8.397, 12.783], [-1.578, 3.914, 12.875], [-3.969, 4.844, 12.918], [-4.043, 9.056, 12.761], [-8.213, 5.005, 12.744], [0.675, 4.79, 12.84], [0.478, 9.21, 12.907], [-2.362, 1.319, 14.788], [-0.397, 5.595, 14.869], [-2.871, 4.191, 15.031], [-5.216, 2.666, 14.791], [-0.583, 8.522, 15.036], [-3.196, 7.1, 14.776], [-5.769, 5.714, 14.723], [-8.358, 4.066, 14.898], [-3.414, 9.99, 14.84], [-6.087, 8.68, 14.977], [0.141, 2.696, 14.691], [2.06, 7.041, 14.814], [-1.003, 0.538, 17.167], [1.163, 4.908, 17.18], [-1.321, 3.42, 17.145], [-3.899, 1.984, 17.147], [0.858, 7.803, 17.21], [-1.759, 6.377, 17.163], [-4.331, 4.939, 17.165], [-6.799, 3.44, 17.143], [-2.096, 9.302, 17.208], [-4.628, 7.822, 17.136], [-7.199, 6.358, 17.094], [-5.013, 10.754, 17.107], [-2.455, 1.264, 19.432], [-0.267, 5.64, 19.432], [-2.82, 4.181, 19.432], [-5.372, 2.723, 19.432], [-0.632, 8.557, 19.432], [-3.184, 7.098, 19.432], [-5.737, 5.64, 19.432], [-8.289, 4.181, 19.432], [-3.549, 10.016, 19.432], [-6.101, 8.557, 19.432], [0.098, 2.723, 19.432], [2.285, 7.098, 19.432], [-0.996, 0.535, 21.763], [1.191, 4.911, 21.763], [-1.361, 3.452, 21.763], [-3.914, 1.994, 21.763], [0.827, 7.828, 21.763], [-1.726, 6.369, 21.763], [-4.278, 4.911, 21.763], [-6.831, 3.452, 21.763], [-2.09, 9.286, 21.763], [-4.643, 7.828, 21.763], [-7.195, 6.369, 21.763], [-5.008, 10.745, 21.763]]}, "notes_on_the_results": {"warnings": ["By PET-MAD's energies of known phases, these two would react, by 0.26 eV an atom. This is their contact before any new phase has grown."]}, "run_times": ["search of a film's placings with PET-MAD (128 atoms): 76 s on 16 vCPUs (Intel Xeon).", "r²SCAN+rVV10 relaxation of a slab, 5 runs (48 to 128 atoms): 56 to 689 s each on 16 vCPUs (Intel Xeon)."]}